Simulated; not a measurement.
{"formula": "SrPtSi", "space_group": "P2_13", "property": "surface energy and work function", "of": {"face": "(1 1 1)", "terminations": ["Pt, with 3 Si at 0.28 Å beneath it as cut", "Sr, with Si at 0.48 Å beneath it as cut"]}, "method": {"name": "r²SCAN on a slab", "program": "dft", "known_error": "In our r²SCAN tests, work functions were 0.2 eV too low on average and up to 0.7 (37 faces of 16 crystals), and five elements' mean surface energies within 21% of measurement; compounds' are untested."}, "notes": ["The surface stress is rough: in our test on one face of a metal, it went from 0.8 to 1.9 N/m with the mesh and the thickness.", "The cut breaks 13.6 Sr–Si (3.28 to 3.37 Å), 8.2 Sr–Pt (3.31 Å), 8.2 Sr–Sr (3.99 Å) and 4.1 Pt–Si (2.35 Å) bonds per nm², for the two new faces together.", "The slab's two sides differ, so its energy and stress are their means, and any pair of numbers is in the order of the terminations.", "The slab is bare and stoichiometric. A learned potential (PET-OMat) chose its cut and starting positions, from which r²SCAN relaxed it, with its middle held. A reconstruction may have been missed, and no other thickness was tried.", "The values leave out spin–orbit coupling."], "structure": {"cell": {"a": 6.51}, "sites": [["Sr", "4a", 0.1184, 0.1184, 0.1184], ["Pt", "4a", 0.8385, 0.8385, 0.8385], ["Si", "4a", 0.409, 0.409, 0.409]], "relaxed_in": "r²SCAN", "starting_structure": "a calculated one from the Materials Project", "slab": {"atoms": 36, "thickness_A": 11.3, "surface_cell": {"a": 9.21, "b": 9.21, "gamma": 60.0}}}, "values": {"mean_surface_energy_J_per_m2": 1.25, "work_function_eV": [4.04, 3.46], "mean_tensile_surface_stress_averaged_over_directions_N_per_m": 0.1, "outer_atoms_move_out_from_slab_middle_A": [{"Pt": -0.02}, {"Sr": -0.12}]}, "ground_state": {"method": "r²SCAN", "program": "dft", "energy_above_hull_meV_per_atom": 0, "magnetic_order": "none"}, "notes_on_the_results": {"notes": ["Another cut of this face gives 1.25 J/m², as the mean of its two sides."]}, "run_times": {"this_property": ["The learned potential PET-OMat, first guess at the structure, which DFT may not use (12 atoms): 15 s on 4 vCPUs (AMD EPYC).", "The learned potential PET-OMat, screening and relaxations of candidate slabs, 3 runs (at most 112 atoms): from 66 s (1 face) to 5.2 min (9 faces) on 16 vCPUs (AMD EPYC), summing to 7.6 min.", "r²SCAN relaxation in a fixed cell, 6 runs (cell with vacuum): from 33 s (36 atoms, 16 k-points, 4 steps) to 3.5 min (36 atoms, 24 k-points, 5 steps) on 16 vCPUs, summing to 8.6 min.", "r²SCAN single point, 8 runs: from 36 s (12 atoms, 810 k-points) to 2.1 min (36 atoms, 54 k-points, cell with vacuum) on 16 vCPUs (AMD EPYC), summing to 8.7 min.", "r²SCAN single point (12 atoms, 648 k-points): 72 s on 4 vCPUs (AMD EPYC).", "Together these used 6.7 vCPU-hours.", "These runs were for 6 cuts of its faces together."]}}